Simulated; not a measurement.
{"step": "CH3NH* → CH2NH* + H*", "face": "tetragonal MoSi₂(110)", "about": "Part of a network of reactions for the thermal atomic layer deposition of MoSi2 on itself. The slab was cut from the crystal at rev-vdW-DF2's lattice (a = 3.215, c = 7.867 Å), and is 6.8 Å thick, with its lowest 50% of atoms held and Mo and Si outermost. In rev-vdW-DF2 its surface energy is 8% above that of the lowest face that was tried, (112), at chemical potentials midway between those of the film's equilibria with its two neighbouring solids. In rev-vdW-DF2's tests of this slab with Cl, CO and an adatom, a finer k-mesh than the energies' moved an energy of adsorption by up to 0.005 eV (0.2%), a wider cell (where the site was the same) by 0.007 eV (0.3%), and more held layers by 0.04 eV (2.1%), where the percentages are of those energies' mean size. The film is taken to be this form of the crystal, though it may grow in another, or be amorphous.", "method": "Plane-wave PAW DFT in our DFT code. rev-vdW-DF2 made the structures and vibrations, from starts that learned potentials proposed, and r²SCAN+rVV10, optB88-vdW and RPBE are single points on those structures. optB88-vdW is close kin to rev-vdW-DF2, so their agreement shows little, and RPBE has no dispersion, so it binds large fragments too weakly. A star marks what is adsorbed. Each fragment is alone in its cell on a clean face, where a film that grows is crowded and rough. Energies are electronic, with no zero-point energy unless they say so. The slab is Mo28Si56, with its lowest 42 atoms held, in a cell of 1.25 nm² by 25 Å, with a dipole correction. Its k-mesh is 2×2 shifted for structures and 3×3 for energies, which are extrapolated from a Gaussian smearing of 0.2 eV. Each energy had a search for lower electronic states. rev-vdW-DF2's also tested for a magnet, and the other methods have spin only where it found one. Wavenumbers are with the slab held still, so by the reduced mass the stretch of a bond to one of its atoms is too low, by up to about half where that atom is much the lighter. Reactants and products are each at their lowest found, and apart, from runs that aren't among those timed here. Atoms count as bonded within 1.22 times the sum of their covalent radii plus 0.1 Å, and hollows of different stacking aren't told apart.", "search": "The learned potential PET-MAD began 18 scans and 40 guesses with the bonds half made, and refined the lowest, which it also tried at 24 other places. Another learned potential climbed from 32 copies of the lowest tops. DFT tried 2 of the lowest paths, and a lower one may exist. Moves between sites and conformers are taken to be faster than the step. One calculator jumped between all these structures, which is the likely cause of any warning on its trajectory's energy.", "known_errors": ["Against 15 barriers of small molecules on Ru, Rh, Ir and NiAl, derived from measurements (three are those of functionals that match molecular beams, one of them RPBE), the mean absolute error was 0.41 eV (46% of the mean size) in rev-vdW-DF2, 0.50 (55%) in r²SCAN+rVV10, 0.35 (39%) in optB88-vdW and 0.16 (18%) in RPBE. On average rev-vdW-DF2 put the 7 from the gas 0.56 eV (77%) too low, the 5 splittings on the surface 0.29 eV (31%) too low and the 3 recombinations 0.28 eV (22%) too high. In rev-vdW-DF2, 29 differences between them of over 0.2 eV (0.87 on average) were 58% off, and 86% had the right sign. So rev-vdW-DF2 missed our pass mark (0.2 eV and 25%, with differences under 50% off and 85% right in sign). RPBE met it. Trends between faces are barely tested. No measured case had a halogen, a precursor or a large ligand, or was on Mo or a silicide.", "A random 162 steps were searched again on PET-MAD alone, about three times as hard and from another seed. In rev-vdW-DF2 its top was over 0.1 eV lower (about 14% of a typical barrier) in 24, and that much higher in 11. Only 10 of the lower ones were converged saddles that lead to the products, and those were at most 0.5 eV lower.", "As a test of the program alone, VASP made r²SCAN+rVV10 single points on the same structures for 1099 steps of smaller fragments without spin. Its barriers differed from our DFT code's by a mean 0.004 eV (0.6% of their mean size), and by at most 0.03."], "outcome": "The top is a saddle that was converged on DFT's forces, with a negative curvature along its mode. DFT relaxations from its two sides gave the structures before and after it. Those could stop at 0.05 eV/Å, so either may be a shelf and no true minimum.", "top_above_the_reactants_eV": {"rev-vdW-DF2": 0.92, "r²SCAN+rVV10": 0.97, "optB88-vdW": 1.03, "RPBE": 1.09, "range": "0.17 eV, 17% of their mean size (0.11 eV without RPBE)"}, "reaction_energy_eV": {"rev-vdW-DF2": -0.04, "r²SCAN+rVV10": -0.11, "optB88-vdW": 0.03, "RPBE": 0.27, "range": "0.38 eV, 338% of their mean size (0.14 eV without RPBE)", "signs": "differ, but only by RPBE's"}, "rates": {"about": "By transition-state theory, at kT/h over the highest in free energy of the top and the two sides, with no tunnelling, diffusion or count of equivalent paths. Where two fragments meet, a constant is per site, and is to be multiplied by both coverages. The adsorbate's atoms vibrate harmonically on a rigid slab, with imaginary modes and those under 50 cm⁻¹ raised to that, which understates the entropy of what is loosely bound.", "°C": [200, 300, 400], "forward": {"rev-vdW-DF2_zero_point_change_to_the_top_eV": -0.16, "rev-vdW-DF2_prefactor_over_the_top_at_300_°C_per_s": "2.6e+12", "log10_rate_constant_per_s": {"rev-vdW-DF2": [4.3, 5.7, 6.7], "r²SCAN+rVV10": [3.7, 5.2, 6.3], "optB88-vdW": [3.1, 4.7, 5.9], "RPBE": [2.4, 4.2, 5.5], "range": [1.9, 1.5, 1.2], "range_without_RPBE": [1.2, 1.0, 0.8]}}, "backward": {"rev-vdW-DF2_zero_point_change_to_the_top_eV": 0.04, "rev-vdW-DF2_prefactor_over_the_top_at_300_°C_per_s": "6.9e+12", "log10_rate_constant_per_s": {"rev-vdW-DF2": [2.2, 4.1, 5.4], "r²SCAN+rVV10": [0.9, 3.0, 4.5], "optB88-vdW": [1.8, 3.7, 5.1], "RPBE": [3.6, 5.3, 6.4], "range": [2.7, 2.3, 1.9], "range_without_RPBE": [1.3, 1.1, 0.9]}}}, "in_rev-vdW-DF2": {"apart": {"CH3NH*": "N to 1 Mo and 1 Si", "CH2NH*": "C to 1 Mo and 1 Si; N to 1 Mo and 1 Si", "H*": "H to 1 Mo"}, "along_the_path": {"before": {"eV_against_the_top_on_the_structures_mesh": -0.93, "parting_C1–H2_Å": 1.1, "bonded": "N to 1 Mo and 1 Si"}, "top": {"eV_against_the_top_on_the_structures_mesh": 0.0, "parting_C1–H2_Å": 1.66, "bonded": "C to 1 Mo; H to 1 Mo; N to 1 Mo and 1 Si"}, "after": {"eV_against_the_top_on_the_structures_mesh": -0.31, "parting_C1–H2_Å": 2.4, "bonded": "C to 1 Mo; H to 1 Mo and 1 Si; N to 1 Mo and 1 Si"}}, "at_the_top": {"bonds_to_the_slab_Å": {"C1–Mo(s)": [2.3], "H2–Mo(s)": [1.77], "N5–Si(s)": [1.89], "N5–Mo(s)": [2.28]}, "own_bonds_Å": {"C1–H3": 1.1, "C1–H4": 1.1, "C1–N5": 1.41, "N5–H6": 1.03}, "bader_charge_e": -0.8, "bader_charges_e": {"C1": 0.25, "H2": -0.14, "H3": 0.05, "H4": 0.05, "N5": -1.37, "H6": 0.37}, "work_function_eV": {"clean": 4.45, "with_it": 4.04}, "d_band_centre_of_the_bonded_atoms_when_clean_eV": -0.11, "largest_move_of_a_slab_atom_Å": 0.24, "wavenumbers_cm-1": "870i 180 245 311 412 444 504 782 813 1039 1077 1129 1287 1428 1765 2957 3036 3301", "structure_Å": "C1 0.00 0.00 2.20; H2 0.77 -1.29 1.50; H3 -1.08 -0.18 2.33; H4 0.57 -0.27 3.10; N5 0.38 1.24 1.66; H6 1.24 1.63 2.08; Mo(s) 0.67 -0.32 0.03; Si(s) -0.22 2.27 0.20"}}, "run_times": ["a search for a fragment's poses with the learned potential PET-MAD (90 atoms): 182 s on 16 vCPUs (AMD EPYC).", "a search for a step's saddles with the learned potential PET-MAD (90 atoms): 1,098 s on 16 vCPUs (AMD EPYC).", "rev-vdW-DF2 search for a saddle and its ends in our DFT code, with the learned potential PET-MAD choosing the steps (90 atoms): 949 s on 16 vCPUs (Intel Xeon).", "rev-vdW-DF2 relaxation of a slab in our DFT code (84 atoms): 23 s on 16 vCPUs (AMD EPYC).", "rev-vdW-DF2 single point on a slab in our DFT code, with a search for lower electronic states, 3 runs (84 to 90 atoms): 23 to 313 s each on 16 vCPUs (AMD EPYC).", "r²SCAN+rVV10 single point on a slab in our DFT code, with a search for lower electronic states, 2 runs (84 to 90 atoms): 89 to 197 s each on 16 vCPUs (AMD EPYC, Intel Xeon).", "optB88-vdW single point on a slab in our DFT code, with a search for lower electronic states, 2 runs (84 to 90 atoms): 34 to 44 s each on 16 vCPUs (AMD EPYC).", "RPBE single point on a slab in our DFT code, with a search for lower electronic states, 2 runs (84 to 90 atoms): 37 to 39 s each on 16 vCPUs (AMD EPYC).", "searches for saddles and their ends with a learned potential, and not DFT (90 atoms): 15 s on one shared H100.", "rev-vdW-DF2 force constants of an adsorbate by finite differences in our DFT code (90 atoms): 741 s on 16 vCPUs (Intel Xeon)."]}